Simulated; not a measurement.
{"material": "amorphous SiO₂/largely crystalline HfO₂ with an oxide layer of Sc, at 3.6×10¹⁴ cations/cm²", "family": "thinner and thicker dipole layers between amorphous silica and largely crystalline hafnia", "design": {"dopant": "Sc", "codopant": null, "share": 50, "cations": 4}, "added_cations_1e14_per_cm2": {"Sc": 3.63}, "method": "Learned potentials made this structure. NEP89 quenched the two films, and PET-MAD relaxed them, and then, with every mass set to 25 u, melted the middle of the stack at 5000 K, held it at 3200 K for 4.5 ps, cooled it to 1400 K in 9 ps and then to 100 K, and relaxed it. r²SCAN at 500 eV (PAW, Γ point, dipole correction) then relaxed it for up to 12 steps, towards 0.12 eV/Å. Atoms tagged 0 stayed where the potentials put them, and those tagged 2 moved as one body. The undoped stacks' and crystalline oxides' values were calculated beforehand in the DFT code, with the same PAW files. A threshold shift is the vacuum step of a blank, which is the same stack with a layer of HfO₂, less this stack's. The blank's layer has as many cations as this one. What HSE06 adds to the blank is taken from a blank with eight. No cell was tested for whether bonds still join the silica to the hafnia.", "check_against_measurements": "At this dose the method failed its check. With La, Al and Y, mean shifts from the blank were 0.165 V off, where predicting no shift gives 0.166, though the three came out in the measured order. From the stack with no layer, which wasn't the check's zero, they were 0.05 V off. The measured values were interpolated or scaled from other doses, and the other elements and quantities are unchecked at this one. Measured with Sc alone, in other stacks: −0.05 V for a whole film of its oxide, with fixed charge taken out (Adachi et al., ECS Transactions 11(4), 157, 2007).", "limits": "There is no silicon channel, gate metal or fixed charge, and the layer was put at the interface by hand. The potentials have no explicit long-range electrostatics. PET-MAD's energies favour large dipoles more than r²SCAN's do, so it probably exaggerates differences between layers. The slab's free faces can set its gap. The melt's height is fixed by an assumed volume for each oxide, which the added thickness mostly repeats.", "note": "This is one small glass. Its step scatters from glass to glass by 0.6 to 1.2 V, depending on the layer, so only the mean of many is a prediction. A state's shares are as the DFT code divides it among the atoms, and another division would give other shares.", "zero_of_the_shifts": "The blank only adds HfO₂ to HfO₂, which should shift nothing, yet its vacuum step lies 0.21 ± 0.05 V from that of the stack with no layer, for an unknown cause. So the zero of these shifts is unsure by about that much, and those from the blank were mostly more negative than the measured ones. This layer's mean shift is negative from the blank and positive from the stack with no layer, so the calculation doesn't show which way it moves a threshold.", "threshold_shift_of_all_cells_V": {"mean": -0.007, "standard_error": 0.067, "cells": 128, "mean_from_the_stack_with_no_layer": 0.206}, "r2SCAN": {"vacuum_step_hafnia_less_silica_eV": -1.785, "slab_gap_eV": 3.698, "highest_filled_state_shares": {"O": 0.95, "Si": 0.01, "Hf": 0.01, "Sc": 0.03}, "lowest_empty_state_shares": {"O": 0.4, "Si": 0.0, "Hf": 0.6, "Sc": 0.0}, "threshold_shift_V": 0.411, "largest_force_left_eV_per_angstrom": 0.104, "dopants": {"Sc": {"effective_coordination_number": 4.09, "oxygen_bond_angstrom": 2.023, "share_of_its_oxygens_on_Si": 0.65, "share_of_its_oxygens_on_Hf": 0.59}}, "Si_O_Si_bridges": 40, "oxygens_on_one_Si": 16, "O_O_bonds": 0}, "structure_from_the_learned_potentials": {"cell_angstrom": [10.5, 10.5, 28.0], "elements": "O O O O Si O Si O O O O O Si O O Si Si Si O Si Si O O O Si O Si O O Si O O O Si O O O O O Si Si O O Si O O O O O Si Si O O O O O O Si Si O Si O O O Si Si O O Si O O Si O Hf Hf O O O O O O O O O O O O Hf O O Hf Hf O O O Hf Hf O O Hf O Hf Hf O Hf Hf Hf Hf O O Hf O Hf O O O O O O O O O O Hf O O O O Hf Hf Hf Hf O O O O Hf O Hf O O Hf O O Sc Sc Sc O O O Sc O O O", "tags": "0100111100100001010001101111000100100000111011001000101111110001101011012121122222111221122212221112111211211122221211112111212221121222222121111111111111", "positions_angstrom": [[7.958, 3.794, 7.854], [6.065, 8.618, 10.348], [5.118, 6.359, 5.554], [9.864, 5.05, 6.303], [2.885, 9.739, 9.787], [0.601, 2.829, 9.816], [3.648, 4.027, 11.313], [7.309, 9.249, 12.612], [9.252, 0.925, 8.005], [0.346, 1.408, 5.872], [4.908, 3.059, 11.731], [6.62, 9.999, 7.868], [1.799, 3.466, 8.816], [5.679, 4.941, 7.642], [5.818, 0.955, 5.694], [10.215, 6.334, 11.986], [1.825, 1.175, 6.55], [6.542, 9.902, 11.363], [1.164, 7.209, 6.76], [4.845, 2.131, 6.245], [5.746, 4.946, 6.01], [6.33, 3.957, 9.894], [7.65, 2.579, 11.818], [1.703, 10.051, 6.555], [0.798, 1.334, 10.491], [2.972, 1.142, 12.932], [2.777, 8.505, 15.002], [6.692, 5.053, 12.119], [5.318, 7.782, 7.883], [0.31, 5.913, 7.334], [3.46, 8.271, 6.208], [6.95, 8.001, 14.97], [8.858, 8.914, 9.034], [5.643, 9.071, 8.816], [3.063, 9.308, 11.349], [2.117, 8.838, 8.634], [7.311, 4.863, 5.545], [4.976, 3.59, 5.493], [1.847, 2.175, 7.838], [2.095, 8.552, 7.035], [8.965, 7.352, 9.517], [1.27, 6.59, 12.286], [7.46, 0.245, 10.287], [9.296, 1.217, 6.375], [3.693, 9.415, 13.972], [3.075, 3.696, 9.784], [4.357, 10.012, 9.134], [9.771, 6.56, 8.36], [7.552, 6.625, 9.643], [6.4, 3.652, 8.326], [5.002, 7.804, 6.283], [8.697, 2.614, 5.799], [9.723, 7.478, 10.939], [8.28, 0.032, 5.826], [10.023, 0.379, 10.296], [5.179, 9.475, 16.721], [1.196, 8.565, 14.555], [8.81, 10.487, 9.323], [7.6, 9.295, 14.223], [9.913, 4.904, 11.301], [6.719, 10.214, 6.23], [3.318, 1.574, 5.972], [5.481, 2.404, 7.755], [9.215, 9.305, 14.268], [0.099, 9.668, 14.957], [8.514, 4.124, 6.357], [2.125, 0.655, 9.924], [6.064, 8.851, 5.606], [6.448, 3.561, 11.532], [2.71, 9.097, 16.554], [1.253, 4.799, 8.067], [3.702, 10.266, 12.586], [6.449, 2.416, 20.683], [6.541, 0.475, 16.872], [7.914, 2.413, 22.076], [0.608, 1.716, 12.034], [7.516, 9.057, 17.584], [1.196, 5.916, 20.686], [1.196, 9.42, 20.683], [1.198, 2.419, 20.693], [9.172, 9.429, 20.485], [3.96, 7.67, 22.442], [10.038, 7.692, 18.784], [8.158, 0.978, 17.892], [10.386, 9.778, 16.598], [6.766, 4.161, 22.505], [3.923, 9.43, 20.486], [9.312, 9.554, 18.285], [1.319, 4.768, 14.734], [3.958, 4.168, 22.453], [5.336, 7.664, 20.976], [7.918, 5.913, 22.075], [7.484, 6.31, 17.576], [1.521, 7.668, 22.495], [9.174, 2.417, 20.494], [5.33, 0.666, 20.975], [1.39, 4.337, 16.696], [5.12, 5.809, 16.72], [2.563, 3.841, 12.524], [0.08, 0.669, 20.978], [2.82, 0.861, 18.066], [3.816, 5.754, 18.308], [3.824, 9.554, 18.181], [6.771, 7.664, 22.501], [9.273, 5.83, 18.342], [4.183, 2.376, 18.36], [7.918, 9.417, 22.072], [1.619, 2.393, 13.759], [10.498, 0.69, 18.87], [0.752, 0.645, 14.721], [2.668, 5.916, 22.072], [6.445, 9.415, 20.686], [2.667, 2.417, 22.08], [9.206, 4.168, 22.449], [10.057, 5.424, 16.55], [1.514, 0.666, 22.504], [0.064, 2.652, 16.852], [0.031, 4.249, 18.9], [2.139, 6.096, 17.464], [8.034, 3.955, 18.285], [9.205, 0.665, 22.45], [5.255, 0.548, 18.796], [2.294, 2.531, 15.699], [6.575, 4.358, 16.984], [6.763, 0.666, 22.501], [10.046, 3.221, 13.731], [3.956, 0.669, 22.449], [1.518, 4.17, 22.507], [0.083, 7.669, 20.973], [9.389, 2.479, 18.42], [6.213, 7.654, 16.758], [0.082, 4.165, 20.981], [3.317, 7.018, 14.783], [9.173, 5.919, 20.489], [9.21, 7.67, 22.442], [3.926, 5.914, 20.489], [2.667, 9.42, 22.07], [3.923, 2.421, 20.494], [5.33, 4.162, 20.98], [5.667, 2.405, 16.893], [6.447, 5.912, 20.69], [9.464, 4.869, 14.675], [4.753, 7.669, 18.647], [2.872, 3.805, 18.032], [9.554, 3.106, 11.794], [6.026, 6.202, 10.746], [1.294, 1.05, 16.702], [7.658, 4.368, 15.376], [5.234, 4.18, 18.861], [7.09, 0.131, 15.014], [2.558, 5.808, 13.399], [5.216, 0.078, 11.981], [9.394, 6.334, 13.412], [4.085, 5.593, 11.37]]}, "structure_after_r2SCAN": {"cell_angstrom": [10.5, 10.5, 28.0], "elements": "O O O O Si O Si O O O O O Si O O Si Si Si O Si Si O O O Si O Si O O Si O O O Si O O O O O Si Si O O Si O O O O O Si Si O O O O O O Si Si O Si O O O Si Si O O Si O O Si O Hf Hf O O O O O O O O O O O O Hf O O Hf Hf O O O Hf Hf O O Hf O Hf Hf O Hf Hf Hf Hf O O Hf O Hf O O O O O O O O O O Hf O O O O Hf Hf Hf Hf O O O O Hf O Hf O O Hf O O Sc Sc Sc O O O Sc O O O", "tags": "0100111100100001010001101111000100100000111011001000101111110001101011012121122222111221122212221112111211211122221211112111212221121222222121111111111111", "positions_angstrom": [[7.958, 3.794, 7.854], [6.148, 8.665, 10.333], [5.118, 6.359, 5.554], [9.864, 5.05, 6.303], [2.902, 9.73, 9.782], [0.648, 2.824, 9.854], [3.755, 4.029, 11.173], [7.55, 9.328, 12.486], [9.252, 0.925, 8.005], [0.346, 1.408, 5.872], [5.0, 3.104, 11.689], [6.62, 9.999, 7.868], [1.799, 3.466, 8.816], [5.679, 4.941, 7.642], [5.818, 0.955, 5.694], [10.369, 6.394, 11.9], [1.825, 1.175, 6.55], [6.691, 9.96, 11.294], [1.164, 7.209, 6.76], [4.845, 2.131, 6.245], [5.746, 4.946, 6.01], [6.395, 3.975, 9.886], [7.763, 2.641, 11.814], [1.703, 10.051, 6.555], [0.86, 1.304, 10.5], [3.17, 1.222, 12.76], [3.165, 8.506, 14.857], [6.76, 5.094, 12.119], [5.318, 7.782, 7.883], [0.31, 5.913, 7.334], [3.46, 8.271, 6.208], [7.45, 8.078, 14.824], [8.858, 8.914, 9.034], [5.643, 9.071, 8.816], [3.166, 9.328, 11.344], [2.117, 8.838, 8.634], [7.311, 4.863, 5.545], [4.976, 3.59, 5.493], [1.847, 2.175, 7.838], [2.095, 8.552, 7.035], [8.975, 7.36, 9.5], [1.445, 6.644, 12.062], [7.544, 0.333, 10.218], [9.296, 1.217, 6.375], [4.006, 9.53, 13.891], [3.155, 3.692, 9.673], [4.357, 10.012, 9.134], [9.771, 6.56, 8.36], [7.566, 6.628, 9.6], [6.4, 3.652, 8.326], [5.002, 7.804, 6.283], [8.697, 2.614, 5.799], [9.745, 7.508, 10.907], [8.28, 0.032, 5.826], [10.114, 0.334, 10.262], [5.68, 9.552, 16.52], [1.586, 8.574, 14.413], [8.877, 10.487, 9.303], [8.039, 9.374, 14.039], [9.998, 4.944, 11.295], [6.719, 10.214, 6.23], [3.318, 1.574, 5.972], [5.481, 2.404, 7.755], [9.656, 9.396, 13.971], [0.504, 9.706, 14.759], [8.514, 4.124, 6.357], [2.185, 0.662, 9.901], [6.064, 8.851, 5.606], [6.548, 3.605, 11.514], [3.181, 9.049, 16.428], [1.253, 4.799, 8.067], [3.887, 10.337, 12.492], [7.055, 2.473, 20.477], [7.063, 0.541, 16.711], [8.52, 2.471, 21.869], [0.708, 1.663, 12.04], [8.007, 9.13, 17.45], [1.802, 5.974, 20.48], [1.802, 9.478, 20.476], [1.805, 2.477, 20.486], [9.778, 9.487, 20.279], [4.566, 7.727, 22.235], [10.591, 7.757, 18.593], [8.693, 1.029, 17.73], [10.8, 9.78, 16.393], [7.372, 4.219, 22.299], [4.529, 9.488, 20.28], [9.824, 9.61, 18.108], [1.695, 4.789, 14.574], [4.564, 4.225, 22.246], [5.942, 7.722, 20.77], [8.524, 5.97, 21.868], [8.013, 6.38, 17.403], [2.127, 7.726, 22.288], [9.78, 2.474, 20.287], [5.936, 0.724, 20.769], [1.893, 4.384, 16.552], [5.642, 5.881, 16.53], [2.623, 3.886, 12.323], [0.686, 0.726, 20.771], [3.379, 0.907, 17.843], [4.356, 5.808, 18.108], [4.353, 9.597, 17.98], [7.377, 7.721, 22.295], [9.795, 5.905, 18.166], [4.724, 2.425, 18.158], [8.524, 9.475, 21.865], [1.856, 2.469, 13.648], [11.074, 0.746, 18.642], [1.163, 0.68, 14.595], [3.274, 5.974, 21.865], [7.052, 9.473, 20.48], [3.273, 2.475, 21.874], [9.812, 4.225, 22.242], [10.585, 5.516, 16.411], [2.12, 0.724, 22.298], [0.538, 2.704, 16.644], [0.607, 4.304, 18.687], [2.687, 6.148, 17.26], [8.577, 4.03, 18.118], [9.811, 0.723, 22.244], [5.808, 0.61, 18.607], [2.741, 2.571, 15.536], [7.089, 4.428, 16.83], [7.369, 0.724, 22.294], [10.336, 3.276, 13.655], [4.562, 0.726, 22.242], [2.124, 4.228, 22.3], [0.689, 7.726, 20.767], [9.905, 2.54, 18.223], [6.734, 7.724, 16.61], [0.688, 4.223, 20.774], [3.688, 7.039, 14.509], [9.779, 5.976, 20.283], [9.816, 7.728, 22.236], [4.532, 5.971, 20.283], [3.273, 9.478, 21.864], [4.529, 2.478, 20.288], [5.936, 4.22, 20.774], [6.208, 2.467, 16.72], [7.053, 5.969, 20.483], [9.918, 4.964, 14.578], [5.322, 7.729, 18.46], [3.423, 3.861, 17.843], [9.687, 3.126, 11.768], [6.109, 6.281, 10.783], [1.781, 1.08, 16.547], [8.131, 4.408, 15.229], [5.785, 4.236, 18.669], [7.605, 0.212, 14.86], [2.794, 5.882, 13.141], [5.384, 0.15, 11.892], [9.69, 6.463, 13.39], [4.168, 5.608, 11.258]]}, "run_times": ["melt and quench of 2 cells with the learned potential PET-MAD, 64 runs (154 atoms): 1,883 to 4,346 s each on 4 vCPUs (AMD EPYC, Intel Xeon).", "r²SCAN relaxation, 128 runs (154 atoms): 101 to 874 s each on 16 vCPUs (AMD EPYC, Intel Xeon).", "HSE06 single point, 4 runs (154 atoms): 328 to 434 s each on 16 vCPUs (AMD EPYC)."]}